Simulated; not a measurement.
{"formula": "Hf2NiGe", "space_group": "P2_1/m", "property": "plasma frequency and Fermi velocity", "method": {"name": "r²SCAN", "program": "The DFT code and BoltzTraP2 26.3.1", "known_error": "In our tests on 28 metals, its plasma frequencies missed the measured ones by 13% in the median and were mostly too high, most of all in the magnets Fe and FeSn, at 1.7 and 2.6 times the measured."}, "notes": ["BoltzTraP2 interpolated the bands from 1088 irreducible k-points. The sums over the Fermi surface are at 300 K, without spin–orbit coupling. The plasma frequency is Drude's, unscreened. All electrons are taken to have one mean free path λ, which isn't calculated. Correlations that make electrons heavier are left out."], "values": {"plasma_frequency_eV": 3.64, "rms_fermi_velocity_1e5_m_per_s": 3.81, "resistivity_times_mean_free_path_1e-16_ohm_m2": 14.8, "lowest_plasma_frequency_eV": 2.91, "highest_plasma_frequency_eV": 4.15, "resistivity_times_mean_free_path_along_best_axis_1e-16_ohm_m2": 11.6, "resistivity_times_mean_free_path_along_worst_axis_1e-16_ohm_m2": 21.8}, "structure": {"cell": {"a": 5.317, "b": 3.686, "c": 7.507, "beta": 109.8}, "sites": [["Hf", "2e", 0.1966, 0.25, 0.4159], ["Hf", "2e", 0.7308, 0.25, 0.9377], ["Ni", "2e", 0.1356, 0.25, 0.7952], ["Ge", "2e", 0.6313, 0.25, 0.2915]], "relaxed_in": "r²SCAN", "starting_structure": "a calculated one from the Alexandria database"}, "ground_state": {"method": "r²SCAN", "program": "dft", "energy_above_hull_meV_per_atom": 39, "magnetic_order": "none"}, "notes_on_the_results": {"notes": ["The plasma frequency is 4.15 eV along b, 3.74 at 22° from [101] and 2.91 along [10−1], with a root mean square of 3.64. On their own k-mesh, these sums have 0.60 states per eV and atom at the Fermi level.", "The resistivity times λ is 11.6 × 10⁻¹⁶ Ω m² along b, 14.2 at 20° from the normal to the bc plane and 21.8 at 8° from [10−1], with a harmonic mean of 14.8."]}, "run_times": {"this_property": ["r²SCAN single point with band energies, 5 runs (8 atoms, 324 k-points): from 13 s (bands at 162 k-points) to 26 s (bands at 1,088 k-points) on 16 vCPUs, summing to 87 s.", "BoltzTraP2, band interpolation and Boltzmann transport, 3 runs (8 atoms): from 3 s (7 bands, 162 irreducible k-points) to 5 s (8 bands, 1,088 irreducible k-points) on 4 vCPUs (AMD EPYC), summing to 11 s.", "Together these used 24 vCPU-minutes."]}}